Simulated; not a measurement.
{"step": "RuH2(PF3)2* → RuH(PF3)2* + H*", "face": "RuAl(100)", "about": "Part of a network of reactions for the thermal atomic layer deposition of RuAl on itself. The slab was cut from the crystal at rev-vdW-DF2's lattice (a = 2.993 Å), and is 8.8 Å thick, with its lowest 57% of atoms held and Al outermost. In rev-vdW-DF2 it had the lowest surface energy of 8 endings of 5 low-index faces that aren't polar, each in its smallest cell, at chemical potentials midway between those of the film's equilibria with its two neighbouring solids. In rev-vdW-DF2's tests of this slab with Cl, CO and an adatom, a finer k-mesh than the energies' moved an energy of adsorption by up to 0.02 eV (0.9%), a wider cell (where the site was the same) by 0.02 eV (0.9%), and more held layers by 0.02 eV (1.2%), where the percentages are of those energies' mean size.", "method": "Plane-wave PAW DFT in our DFT code. rev-vdW-DF2 made the structures and vibrations, from starts that learned potentials proposed, and r²SCAN+rVV10, optB88-vdW and RPBE are single points on those structures. optB88-vdW is close kin to rev-vdW-DF2, so their agreement shows little, and RPBE has no dispersion, so it binds large fragments too weakly. A star marks what is adsorbed. Each fragment is alone in its cell on a clean face, where a film that grows is crowded and rough. Energies are electronic, with no zero-point energy unless they say so. The slab is Al48Ru36, with its lowest 48 atoms held, in a cell of 1.07 nm² by 27.5 Å, with a dipole correction. Its k-mesh is 2×2 shifted for structures and 3×3 for energies, which are extrapolated from a Gaussian smearing of 0.2 eV. Each energy had a search for lower electronic states. rev-vdW-DF2's also tested for a magnet, and the other methods have spin only where it found one. Wavenumbers are with the slab held still, so by the reduced mass the stretch of a bond to one of its atoms is too low, by up to about half where that atom is much the lighter. Reactants and products are each at their lowest found, and apart, from runs that aren't among those timed here. Atoms count as bonded within 1.22 times the sum of their covalent radii plus 0.1 Å, and hollows of different stacking aren't told apart.", "search": "The learned potential PET-MAD began 18 scans and 40 guesses with the bonds half made, and refined the lowest, which it also tried at 24 other places. Another learned potential climbed from 32 copies of the lowest tops. DFT tried 2 of the lowest paths, and a lower one may exist. Moves between sites and conformers are taken to be faster than the step. One calculator jumped between all these structures, which is the likely cause of any warning on its trajectory's energy.", "known_errors": ["Against 15 barriers of small molecules on Ru, Rh, Ir and NiAl, derived from measurements (three are those of functionals that match molecular beams, one of them RPBE), the mean absolute error was 0.41 eV (46% of the mean size) in rev-vdW-DF2, 0.50 (55%) in r²SCAN+rVV10, 0.35 (39%) in optB88-vdW and 0.16 (18%) in RPBE. On average rev-vdW-DF2 put the 7 from the gas 0.56 eV (77%) too low, the 5 splittings on the surface 0.29 eV (31%) too low and the 3 recombinations 0.28 eV (22%) too high. In rev-vdW-DF2, 29 differences between them of over 0.2 eV (0.87 on average) were 58% off, and 86% had the right sign. So rev-vdW-DF2 missed our pass mark (0.2 eV and 25%, with differences under 50% off and 85% right in sign). RPBE met it. Trends between faces are barely tested. No measured case had a halogen, a precursor or a large ligand, or was on Mo or a silicide.", "In all 26 whole reactions that were checked against tabulated enthalpies (of metal halides, carbonyls and RuO₄), all four methods put the way from the gaseous precursor to the film too far uphill, by a mean 1.6 to 1.9 eV a molecule (47% to 57% of the mean size). Their spread doesn't show this error, and how it's shared among the steps is unknown.", "A random 162 steps were searched again on PET-MAD alone, about three times as hard and from another seed. In rev-vdW-DF2 its top was over 0.1 eV lower (about 14% of a typical barrier) in 24, and that much higher in 11. Only 10 of the lower ones were converged saddles that lead to the products, and those were at most 0.5 eV lower.", "As a test of the program alone, VASP made r²SCAN+rVV10 single points on the same structures for 1099 steps of smaller fragments without spin. Its barriers differed from our DFT code's by a mean 0.004 eV (0.6% of their mean size), and by at most 0.03."], "outcome": "The top is a saddle that was converged on DFT's forces, with a negative curvature along its mode. DFT relaxations from its two sides gave the structures before and after it. Those could stop at 0.05 eV/Å, so either may be a shelf and no true minimum.", "top_above_the_reactants_eV": {"rev-vdW-DF2": 1.31, "r²SCAN+rVV10": 1.38, "optB88-vdW": 1.36, "RPBE": 1.38, "range": "0.07 eV, 5% of their mean size (0.07 eV without RPBE)"}, "reaction_energy_eV": {"rev-vdW-DF2": 0.63, "r²SCAN+rVV10": 0.91, "optB88-vdW": 0.54, "RPBE": 0.59, "range": "0.37 eV, 55% of their mean size (0.37 eV without RPBE)", "signs": "agree"}, "rates": {"about": "By transition-state theory, at kT/h over the highest in free energy of the top and the two sides, with no tunnelling, diffusion or count of equivalent paths. Where two fragments meet, a constant is per site, and is to be multiplied by both coverages. The adsorbate's atoms vibrate harmonically on a rigid slab, with imaginary modes and those under 50 cm⁻¹ raised to that, which understates the entropy of what is loosely bound.", "°C": [200, 300, 400], "forward": {"rev-vdW-DF2_zero_point_change_to_the_top_eV": -0.12, "rev-vdW-DF2_prefactor_over_the_top_at_300_°C_per_s": "1.3e+13", "log10_rate_constant_per_s": {"rev-vdW-DF2": [0.4, 2.7, 4.3], "r²SCAN+rVV10": [-0.3, 2.1, 3.8], "optB88-vdW": [-0.2, 2.2, 3.9], "RPBE": [-0.4, 2.0, 3.8], "range": [0.8, 0.7, 0.5], "range_without_RPBE": [0.7, 0.6, 0.5]}}, "backward": {"rev-vdW-DF2_zero_point_change_to_the_top_eV": -0.06, "rev-vdW-DF2_prefactor_over_the_top_at_300_°C_per_s": "1.1e+13", "log10_rate_constant_per_s": {"rev-vdW-DF2": [6.3, 7.5, 8.4], "r²SCAN+rVV10": [8.7, 9.5, 10.0], "optB88-vdW": [4.9, 6.4, 7.4], "RPBE": [5.1, 6.5, 7.6], "range": [3.8, 3.1, 2.6], "range_without_RPBE": [3.8, 3.1, 2.6]}}}, "in_rev-vdW-DF2": {"apart": {"RuH2(PF3)2*": "Ru to 4 Al and 1 Ru; H to 1 Al (×2)", "RuH(PF3)2*": "Ru to 4 Al and 1 Ru; P to 1 Al (×2); H to 1 Al", "H*": "H to 1 Al"}, "along_the_path": {"before": {"eV_against_the_top_on_the_structures_mesh": -1.29, "parting_Ru1–H11_Å": 1.72, "bonded": "Ru to 4 Al and 1 Ru; H to 1 Al (×2)"}, "top": {"eV_against_the_top_on_the_structures_mesh": 0.0, "parting_Ru1–H11_Å": 2.15, "bonded": "Ru to 4 Al and 1 Ru; H to 1 Al; H to 1 Al and 1 Ru"}, "after": {"eV_against_the_top_on_the_structures_mesh": -0.62, "parting_Ru1–H11_Å": 3.31, "bonded": "Ru to 4 Al and 1 Ru; P to 1 Al (×2); H to 1 Al; H to 1 Ru"}}, "at_the_top": {"bonds_to_the_slab_Å": {"Ru1–Al(s)": [2.53, 2.55, 2.69, 2.74], "Ru1–Ru(s)": [3.02], "H10–Al(s)": [1.88], "H11–Al(s)": [1.89], "H11–Ru(s)": [1.91]}, "own_bonds_Å": {"Ru1–P3": 2.2, "F2–P3": 1.59, "P3–F4": 1.62, "P3–F5": 1.59, "Ru1–P7": 2.2, "F6–P7": 1.6, "P7–F8": 1.61, "P7–F9": 1.59, "Ru1–H10": 1.71}, "bader_charge_e": -2.25, "bader_charges_e": {"Ru1": -1.0, "F2": -0.8, "P3": 2.21, "F4": -0.83, "F5": -0.8, "F6": -0.81, "P7": 2.23, "F8": -0.81, "F9": -0.79}, "work_function_eV": {"clean": 3.36, "with_it": 4.83}, "d_band_centre_of_the_bonded_atoms_when_clean_eV": -1.24, "largest_move_of_a_slab_atom_Å": 0.23, "wavenumbers_cm-1": "738i 13 27 36 41 44 73 101 115 126 187 191 217 245 279 300 332 345 360 363 486 495 511 705 721 744 761 779 793 834 886 1009 1531", "structure_Å": "Ru1 0.00 0.00 1.65; F2 -2.19 -0.21 4.08; P3 -1.31 -1.06 3.06; F4 -2.49 -2.12 2.72; F5 -0.63 -2.00 4.15; F6 2.16 1.99 3.20; P7 1.60 0.49 3.07; F8 3.03 -0.23 3.03; F9 1.36 0.28 4.63; H10 -0.74 1.52 1.90; H11 1.53 -1.20 0.74; Ru(s) -0.25 0.14 -1.36; Al(s) -2.24 -0.27 0.08; Al(s) -0.64 2.13 0.13; Al(s) 1.82 0.75 0.06; Al(s) -0.04 -2.03 0.10; Ru(s) 2.16 -1.49 -1.04"}}, "run_times": ["a search for a fragment's poses with the learned potential PET-MAD (95 atoms): 528 s on 16 vCPUs (AMD EPYC).", "a search for a step's saddles with the learned potential PET-MAD (95 atoms): 1,240 s on 16 vCPUs (Intel Xeon).", "rev-vdW-DF2 search for a saddle and its ends in our DFT code, with the learned potential PET-MAD choosing the steps, 2 runs (95 atoms): 436 to 870 s each on 16 vCPUs (AMD EPYC, Intel Xeon).", "rev-vdW-DF2 relaxation of a slab in our DFT code (84 atoms): 28 s on 16 vCPUs (AMD EPYC).", "rev-vdW-DF2 single point on a slab in our DFT code, with a search for lower electronic states, 3 runs (84 to 95 atoms): 16 to 389 s each on 16 vCPUs (AMD EPYC, Intel Xeon).", "r²SCAN+rVV10 single point on a slab in our DFT code, with a search for lower electronic states, 2 runs (84 to 95 atoms): 105 to 314 s each on 16 vCPUs (AMD EPYC, Intel Xeon).", "optB88-vdW single point on a slab in our DFT code, with a search for lower electronic states, 2 runs (84 to 95 atoms): 30 to 53 s each on 16 vCPUs (AMD EPYC).", "RPBE single point on a slab in our DFT code, with a search for lower electronic states, 2 runs (84 to 95 atoms): 25 to 33 s each on 16 vCPUs (AMD EPYC).", "searches for saddles and their ends with a learned potential, and not DFT (95 atoms): 32 s on one shared H100.", "rev-vdW-DF2 force constants of an adsorbate by finite differences in our DFT code, 2 runs (95 atoms): 366 to 403 s each on 16 vCPUs (AMD EPYC)."]}